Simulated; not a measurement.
{"formula": "HfO2", "crystal": "monoclinic HfO2", "space_group": "P2_1/c", "property": "how much a point defect lowers the lattice thermal conductivity", "of": {"defect": "a vacancy on O's site", "site": "4e (0.4295, 0.1655, 0.6568)", "charge": 0, "unpaired_electrons": 0, "masses_amu": {"O": 16.0}, "1e20_per_cm3_as_percent_of_the_atoms": 0.11}, "series": ["Defects on O's site in monoclinic HfO2, at a charge of 0, as scatterers of heat", "A vacancy on O's site in monoclinic HfO2, at 4e (0.4295, 0.1655, 0.6568), at each charge, as a scatterer of heat", "A vacancy on O's site in different crystals, at a charge of 0, as a scatterer of heat"], "method": {"programs": "VASP 6.6.1 for the forces, phono3py 4.13 for three-phonon scattering and the Boltzmann equation, FourPhonon 1.3 for four-phonon scattering, and our own scripts for the sum over the three lowest branches, isotope scattering (by Tamura's formula), relaxations, force constants and T-matrix", "steps": ["The defect was relaxed in r²SCAN from only 3 starting structures, which ended within 0.01 eV of each other, and the lowest was kept, so a lower structure may have been missed. Its charge and spin were chosen to give a closed shell, and we haven't checked that this charge is the stable one at any Fermi level.", "It was relaxed in r²SCAN in supercells of 72 and 144 sites, and from r²SCAN's structure in HSE06 and in PBEsol in 72, each at that method's own lattice constants. Its distances and stretching constants are given for the large supercell in r²SCAN, and for the small one in the other two.", "In each of those, force constants were calculated for the first neighbours of the vacant site, and for any far-moved or spin-bearing atoms and their neighbours, by moves of ±0.02 Å, with symmetry used for equivalent atoms. In r²SCAN's small supercell that was done for the nearest 13 atoms, out to about the second neighbours, and every method takes the outer ones' part from there. HSE06 and PBEsol take the change from the small supercell to the large one from r²SCAN. Further out, to about 9 Å, the change in the force constants comes from the defect's strain and the pure crystal's third-order constants.", "Each phonon's rate of scattering is the T-matrix's, which holds to all orders for one defect in an endless crystal (after Mingo and others, 2010). It's averaged over the defect's orientations, multiplied by the concentration, and added to the phonon's other rates. A rate that is given for a frequency is a weighted mean over the phonons within about 12% of it, each scaled to it as the fourth power (or within about 20% and as the square, for the pure crystal's). So near a sharp resonance it can be far from the rate at that very frequency. Mass and bonds interfere, so their separate parts don't add up to the whole. A resonance here is a frequency at which one scattering channel's phase shift rises through an odd multiple of π/2, where that channel scatters as strongly as it can. It may be sharp or very broad, and is counted only if the shift goes on by at least 0.1π before it falls back. The shifts are found with the crystal's spectrum smoothed over about 0.2% of its highest frequency, so a resonance that needs a sharper feature of that spectrum, such as a flat band's edge, isn't counted. In 200 tests on coarser grids of frequencies and wavevectors, 96% gave the same result within 3%. In the others the lowest resonance moved by up to 60%, or was found on only one grid.", "The pure crystal was relaxed in each method, at 0 K and with no thermal expansion. HSE06's was relaxed in r²SCAN with the hybrid's change in the forces and stress added, as found in a supercell of 72 atoms.", "Its harmonic force constants come from moving each atom by ±0.02 Å, in r²SCAN in a supercell of 144 atoms. HSE06's and PBEsol's are those, plus the method's own difference from r²SCAN in 72 atoms. Each supercell has one k-point, away from Γ, and a cutoff of 420 eV. The dipoles' long-range part has VASP's Born charges in PBEsol, and the electronic permittivity in r²SCAN from our DFT code. It's multiplied by 1.03 in HSE06 and 0.92 in PBEsol, as fitted to their distant force constants.", "Its third- and fourth-order constants were fitted to the forces in small, randomly shaken supercells, in r²SCAN and in PBEsol. HSE06 has no fit of its own. It takes r²SCAN's, with the third order multiplied by 1.02, the ratio of the two methods' cubic forces in one shaken supercell.", "The conductivity is the lattice's alone, with three-phonon, four-phonon and natural isotope scattering, and is a mean over directions unless one is named. Relaxation times were summed over a mesh of 2,197 wavevectors, except in the three lowest branches, which our own script summed over 6,000 distinct ones that crowd towards Γ. There the three- and four-phonon rates are interpolated, with the three-phonon ones near Γ calculated on meshes two and four times as fine. For longer waves than were calculated, both are taken to fall as the square of the frequency. What the full solution of the Boltzmann equation adds to the relaxation times' result was taken from a mesh of 125 wavevectors, and the tunnelling between branches was added."], "known_error": "This method missed our pass mark against measurements at 300 K. For 11 impurities that give few free carriers, r²SCAN's added thermal resistivity is typically off by a factor of 1.6, either way, where the mark was 1.5. The worst three are off by 2.5 to 3, and the conductivity itself typically by 22%. Of 21 pairs of their samples that differ clearly, 15 are in the right order. A twelfth impurity gave no result. No oxide is in that check. The change in the force constants is cut off beyond the nearest atoms, in every method alike. Against r²SCAN's own forces for a frozen sound wave, on ten dopants, that put the bonds' part of the scattering off by about 10% in the middle of the acoustic band, and by a typical factor of 1.5 (2.7 at worst) at the lowest frequencies tested, either way. Against published calculations of 12 defects, r²SCAN's added resistivity is within 40% for nine. For three shallow dopants it's about two to four times smaller than theirs, which we haven't explained."}, "results": {"r²SCAN": {"mean_conductivity_at_300_K_W_per_m_K": {"pure": 13.1, "1e17 per cm³": 13.1, "1e18 per cm³": 13.1, "1e19 per cm³": 12.9, "1e20 per cm³": 11.5, "1e21 per cm³": 7.41}, "defects_per_cm3_that_lower_it_by": {"a tenth": 8.1e+19, "half": "over 1e21"}, "with_1e20_defects_per_cm3": {"fall_at_300_K_percent": 12, "added_thermal_resistivity_at_300_K_m_K_per_kW": 10, "other_conductivities_W_per_m_K": {"along a, at 300 K": {"pure": 13.1, "with_defects": 11.7}, "along b, at 300 K": {"pure": 14.9, "with_defects": 12.9}, "across a and b, at 300 K": {"pure": 11.2, "with_defects": 10.0}, "at 200 K": {"pure": 21.7, "with_defects": 17.6}, "at 400 K": {"pure": 9.51, "with_defects": 8.72}, "at 600 K": {"pure": 6.32, "with_defects": 5.99}, "with boundaries that limit free paths to 20 nm, at 300 K": {"pure": 5.41, "with_defects": 4.97}, "with boundaries that limit free paths to 100 nm, at 300 K": {"pure": 8.42, "with_defects": 7.43}, "with boundaries that limit free paths to 1000 nm, at 300 K": {"pure": 11.4, "with_defects": 9.92}}, "below_which_half_of_the_heat_is_carried_by_relaxation_times_at_300_K": {"frequency_THz": {"pure": 2.3}, "free_path_nm": {"pure": 41}}, "mean_scattering_rates_of_phonons_at_300_K_per_ns": {"1.5 THz": {"by_the_defects": 1.9, "in_the_pure_crystal": 40}, "2 THz": {"by_the_defects": 8.9, "in_the_pure_crystal": 61}, "3 THz": {"by_the_defects": 37, "in_the_pure_crystal": 120}, "4 THz": {"by_the_defects": 31, "in_the_pure_crystal": 180}, "6 THz": {"by_the_defects": 41, "in_the_pure_crystal": 330}, "8 THz": {"by_the_defects": 61, "in_the_pure_crystal": 670}}}, "lowest_resonance": {"frequency_THz": 3.0}, "the_neighbours_of_the_empty_site": [{"to": "1 Hf", "distance_Å": 1.97}, {"to": "1 Hf", "distance_Å": 2.01}, {"to": "1 Hf", "distance_Å": 2.13}, {"to": "1 O", "distance_Å": 2.46}, {"to": "1 O", "distance_Å": 2.52}], "O's_neighbours_in_the_pure_crystal": [{"to": "1 Hf", "distance_Å": 2.03, "stretching_constant_eV_per_Å2": 7.6}, {"to": "1 Hf", "distance_Å": 2.04, "stretching_constant_eV_per_Å2": 6.7}, {"to": "1 Hf", "distance_Å": 2.13, "stretching_constant_eV_per_Å2": 3.9}, {"to": "1 O", "distance_Å": 2.52, "stretching_constant_eV_per_Å2": 4.9}, {"to": "1 O", "distance_Å": 2.56, "stretching_constant_eV_per_Å2": 4.6}]}, "HSE06": {"mean_conductivity_at_300_K_W_per_m_K": {"pure": 13.0, "1e17 per cm³": 13.0, "1e18 per cm³": 13.0, "1e19 per cm³": 12.8, "1e20 per cm³": 11.5, "1e21 per cm³": 7.46}, "defects_per_cm3_that_lower_it_by": {"a tenth": 8.3e+19, "half": "over 1e21"}, "with_1e20_defects_per_cm3": {"fall_at_300_K_percent": 12, "added_thermal_resistivity_at_300_K_m_K_per_kW": 10, "other_conductivities_W_per_m_K": {"along a, at 300 K": {"pure": 13.2, "with_defects": 11.8}, "along b, at 300 K": {"pure": 14.6, "with_defects": 12.7}, "across a and b, at 300 K": {"pure": 11.4, "with_defects": 10.2}, "at 200 K": {"pure": 21.7, "with_defects": 17.6}, "at 400 K": {"pure": 9.49, "with_defects": 8.71}, "at 600 K": {"pure": 6.31, "with_defects": 6.0}, "with boundaries that limit free paths to 20 nm, at 300 K": {"pure": 5.4, "with_defects": 4.96}, "with boundaries that limit free paths to 100 nm, at 300 K": {"pure": 8.4, "with_defects": 7.42}, "with boundaries that limit free paths to 1000 nm, at 300 K": {"pure": 11.3, "with_defects": 9.92}}, "below_which_half_of_the_heat_is_carried_by_relaxation_times_at_300_K": {"frequency_THz": {"pure": 2.3}, "free_path_nm": {"pure": 41}}, "mean_scattering_rates_of_phonons_at_300_K_per_ns": {"1.5 THz": {"by_the_defects": 1.8, "in_the_pure_crystal": 40}, "2 THz": {"by_the_defects": 8.2, "in_the_pure_crystal": 61}, "3 THz": {"by_the_defects": 38, "in_the_pure_crystal": 120}, "4 THz": {"by_the_defects": 31, "in_the_pure_crystal": 190}, "6 THz": {"by_the_defects": 41, "in_the_pure_crystal": 330}, "8 THz": {"by_the_defects": 60, "in_the_pure_crystal": 670}}}, "lowest_resonance": {"frequency_THz": 3.0}, "the_neighbours_of_the_empty_site": [{"to": "1 Hf", "distance_Å": 1.96}, {"to": "1 Hf", "distance_Å": 2.02}, {"to": "1 Hf", "distance_Å": 2.12}, {"to": "1 O", "distance_Å": 2.46}, {"to": "1 O", "distance_Å": 2.51}], "O's_neighbours_in_the_pure_crystal": [{"to": "1 Hf", "distance_Å": 2.03, "stretching_constant_eV_per_Å2": 7.2}, {"to": "1 Hf", "distance_Å": 2.04, "stretching_constant_eV_per_Å2": 6.5}, {"to": "1 Hf", "distance_Å": 2.12, "stretching_constant_eV_per_Å2": 4.1}, {"to": "1 O", "distance_Å": 2.52, "stretching_constant_eV_per_Å2": 5.0}, {"to": "1 O", "distance_Å": 2.55, "stretching_constant_eV_per_Å2": 5.0}]}, "PBEsol": {"mean_conductivity_at_300_K_W_per_m_K": {"pure": 13.2, "1e17 per cm³": 13.2, "1e18 per cm³": 13.2, "1e19 per cm³": 13.0, "1e20 per cm³": 11.6, "1e21 per cm³": 7.4}, "defects_per_cm3_that_lower_it_by": {"a tenth": 7.8e+19, "half": "over 1e21"}, "with_1e20_defects_per_cm3": {"fall_at_300_K_percent": 12, "added_thermal_resistivity_at_300_K_m_K_per_kW": 10, "other_conductivities_W_per_m_K": {"along a, at 300 K": {"pure": 13.0, "with_defects": 11.6}, "along b, at 300 K": {"pure": 15.4, "with_defects": 13.2}, "across a and b, at 300 K": {"pure": 11.3, "with_defects": 10.0}, "at 200 K": {"pure": 22.2, "with_defects": 17.9}, "at 400 K": {"pure": 9.56, "with_defects": 8.73}, "at 600 K": {"pure": 6.33, "with_defects": 5.99}, "with boundaries that limit free paths to 20 nm, at 300 K": {"pure": 5.37, "with_defects": 4.92}, "with boundaries that limit free paths to 100 nm, at 300 K": {"pure": 8.44, "with_defects": 7.41}, "with boundaries that limit free paths to 1000 nm, at 300 K": {"pure": 11.4, "with_defects": 9.93}}, "below_which_half_of_the_heat_is_carried_by_relaxation_times_at_300_K": {"frequency_THz": {"pure": 2.3}, "free_path_nm": {"pure": 42}}, "mean_scattering_rates_of_phonons_at_300_K_per_ns": {"1.5 THz": {"by_the_defects": 2.1, "in_the_pure_crystal": 40}, "2 THz": {"by_the_defects": 10, "in_the_pure_crystal": 60}, "3 THz": {"by_the_defects": 36, "in_the_pure_crystal": 120}, "4 THz": {"by_the_defects": 31, "in_the_pure_crystal": 180}, "6 THz": {"by_the_defects": 41, "in_the_pure_crystal": 320}, "8 THz": {"by_the_defects": 62, "in_the_pure_crystal": 670}}}, "lowest_resonance": {"frequency_THz": 3.0}, "the_neighbours_of_the_empty_site": [{"to": "1 Hf", "distance_Å": 1.98}, {"to": "1 Hf", "distance_Å": 2.02}, {"to": "1 Hf", "distance_Å": 2.13}, {"to": "1 O", "distance_Å": 2.46}, {"to": "1 O", "distance_Å": 2.52}], "O's_neighbours_in_the_pure_crystal": [{"to": "1 Hf", "distance_Å": 2.03, "stretching_constant_eV_per_Å2": 7.2}, {"to": "1 Hf", "distance_Å": 2.04, "stretching_constant_eV_per_Å2": 6.7}, {"to": "1 Hf", "distance_Å": 2.12, "stretching_constant_eV_per_Å2": 4.1}, {"to": "1 O", "distance_Å": 2.52, "stretching_constant_eV_per_Å2": 4.6}, {"to": "1 O", "distance_Å": 2.56, "stretching_constant_eV_per_Å2": 4.5}]}}, "agreement": "At 300 K, 1e20 of these defects per cm³ lower the mean conductivity by 12% in r²SCAN, 12% in HSE06 and 12% in PBEsol. So the methods agree closely on the added resistivity, whose largest value is 1.05 times the smallest. The lowest resonance is at 3.0 THz in r²SCAN, 3.0 THz in HSE06 and 3.0 THz in PBEsol.", "structure": {"host": {"cell_in_Å": {"r²SCAN": {"a": 5.09, "b": 5.158, "c": 5.266, "β": 99.473}, "HSE06": {"a": 5.091, "b": 5.147, "c": 5.263, "β": 99.523}, "PBEsol": {"a": 5.075, "b": 5.156, "c": 5.243, "β": 99.625}}, "sites_in_r²SCAN": [["Hf", "4e", 0.2237, 0.0417, 0.2922], ["O", "4e", 0.0523, 0.7422, 0.5209], ["O", "4e", 0.4295, 0.1655, 0.6568]], "starting_structure": "a measured one from the Crystallography Open Database"}, "nearby_atoms_in_r²SCAN_in_Å_from_the_empty_site_with_x_along_a_and_y_in_the_plane_of_a_and_b": [["Hf", -1.13, 1.46, 0.67], ["Hf", 1.7, -1.05, 0.26], ["Hf", -0.73, -0.64, -1.89], ["O", -2.24, 0.48, -0.91], ["O", 0.98, -1.68, -1.6], ["O", -0.4, 0.82, 2.53], ["O", 0.58, 2.54, 0.93], ["O", 0.42, 0.88, -2.58], ["O", 0.53, -2.54, 0.98], ["O", 2.36, 0.4, 1.66], ["O", -1.81, -2.2, -0.7], ["O", 2.79, 0.48, -0.93], ["O", -2.72, 0.39, 1.66]]}, "notes": {"on all the methods": ["These values are for this defect alone, spread at random, with no clusters or precipitates. The higher concentrations may be far more than the crystal can dissolve.", "Spin–orbit coupling is left out.", "In r²SCAN, the added resistivity at 1e20 per cm³ changes by 0.74% without the finest mesh of wavevectors, by relaxation times, and by 9.1% if the second neighbours' own force constants come from the strain alone.", "One of the pure crystal's shear moduli can be found from its long waves in two ways, which elasticity requires to agree. As speeds of sound, they differ by 9% in r²SCAN, probably from errors in the supercell's most distant force constants. ", "The fit of r²SCAN's third-order constants leaves 9.4% of the cubic forces unexplained, against 3 to 6% in most of our crystals, so the pure crystal's scattering is less sure.", "The pure crystal's own force constants and scattering rates were calculated once beforehand, in 731 core-hours, which the runs below leave out."]}, "run_times": ["r²SCAN relaxation in VASP, 3 runs (71 atoms): 374 to 798 s each on 16 vCPUs (AMD EPYC, Intel Xeon).", "r²SCAN force constants in VASP, 3 runs (71 atoms): 1,105 to 2,283 s each on 16 vCPUs (AMD EPYC).", "the change in the force constants, and the supercell's stability, 4 runs: 2 s each on 4 vCPUs (AMD EPYC, Intel Xeon).", "r²SCAN relaxation in VASP (143 atoms): 836 s on 32 vCPUs (AMD EPYC).", "r²SCAN force constants in VASP, 3 runs (143 atoms): 1,109 to 2,650 s each on 32 vCPUs (AMD EPYC).", "the T-matrix, and the Boltzmann equation in phono3py, 3 runs: 106 to 171 s each on 16 vCPUs (AMD EPYC, Intel Xeon).", "the scattering's phase shifts, for any resonances, 3 runs: 68 to 82 s each on 16 vCPUs (AMD EPYC).", "HSE06 relaxation in VASP (71 atoms): 755 s on 16 vCPUs (AMD EPYC).", "HSE06 force constants in VASP, 5 runs (71 atoms): 1,660 to 2,619 s each on 16 vCPUs (AMD EPYC, Intel Xeon).", "PBEsol relaxation in VASP (71 atoms): 133 s on 16 vCPUs (AMD EPYC).", "PBEsol force constants in VASP (71 atoms): 982 s on 16 vCPUs (AMD EPYC)."]}